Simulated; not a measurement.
{"title": "A matched pair for the selective deposition of HfO₂: Hf(NEtMe)₄, with aniline as the inhibitor, on Cu(111) and on SiO₂", "precursor": "Hf(NEtMe)₄ [tetrakis(ethylmethylamido)hafnium]", "inhibitor": "aniline", "co-reactant": "H₂O [water]", "series": ["Selective deposition: each precursor, after aniline, on two surfaces. The first is bare Cu(111), and the second is amorphous SiO₂ with 4.1 OH per nm²", "Selective deposition: Hf(NEtMe)₄ [tetrakis(ethylmethylamido)hafnium], after each inhibitor, on two surfaces. The first is bare Cu(111), and the second is amorphous SiO₂ with 4.1 OH per nm²"], "method": "Plane-wave PAW DFT, on periodic slabs. Learned potentials quenched any glass and proposed the poses and paths, and r²SCAN+rVV10 refined the lowest, so it gives the structures, bond lengths and charges. The other functionals' energies are single points on those structures, with hybrids only where the slab has a gap. A lower pose or path may exist, and only a few sorts of first reaction were searched. On a layer those were up to three sorts at what is left of the surface, and one attack on the inhibitor.", "known_errors": "Such calculations failed our test of whether they predict a measured selectivity. A kinetic rule, which we fixed beforehand, turned their energies into a call of growth on one surface, on the other, or with no selectivity. It was right for 22 of 50 published cases (44%), where always saying “no selectivity” is right for 25. Of the 25 selective cases it got 6 and had 3 backwards, and it called 9 of the other 25 selective. Where all the functionals agreed it was right for 19 of 38. On 24 further cases it got 11, as does that same guess. This tests the slabs, the energies and that rule together, and says nothing of any one energy's accuracy. The simpler comparisons of rates that are given here weren't tested themselves, and neither they nor the methods' agreement should be read as a forecast of whether or where a film grows. Each surface is one small, ideal patch, which is taken to stay as it is. A rate is that of the most reactive site that was found, however scarce, so a face with few such sites can seem as reactive as one with many. Steps, grain boundaries, dirt, later reactions, the precursor's decomposition in the gas and the growth of nuclei are left out, so a ratio of first steps' rates isn't a film's selectivity. This method's transition states missed our check against measurements: r²SCAN+rVV10 put 18 of 19, mostly of small molecules on silicon and metals, lower against the gas than experiments do, and was off by 0.38 eV on average (76% of their mean size, or 3.7 decades in a rate at 250 °C), and rev-vdW-DF2 by 0.30 eV (59%). A second check judged r²SCAN+rVV10's mean errors by pass marks that we fixed beforehand. Its measurements are mostly of small molecules, and its desorptions mostly of weakly bound ones, near 200 K. The 55 free-energy barriers to desorption from metals were 22% off, mostly too high, which passes, but is no better than guessing one value for all (rev-vdW-DF2 was 30% off, mostly too low, and misses). Without Au and Ag r²SCAN+rVV10's error is 32%, which would miss. The 31 on bare oxides and graphite were 18% off, which passes (rev-vdW-DF2 was 29% off, and misses). The 20 prefactors of desorption were 1.5 decades off, mostly too high, which only just passes, but is no better than guessing one value for all. The 16 free-energy barriers to a first reaction on metals were 26% off, mostly too low, which misses (rev-vdW-DF2 was 26% off, mostly too low, and misses). The 14 free-energy barriers to a layer's decomposition on metals were 51% off, mostly too high, which misses, and is no better than guessing one value for all (rev-vdW-DF2 was 50% off, and misses). The worst was four times too high, in a perfect layer that left its fragments no free site, and 3 more layers gave no value. The 10 chances that a precursor reacts at a collision were 4.2 decades off, too high in 8, which misses, and is no better than guessing one value for all (rev-vdW-DF2 was 4.0 decades off, too high in 8, and misses). About half of those references are our estimates from the dose that saturates a face, whereas the calculation is for its best site. The 12 chances that H₂ or CH₄ reacts at a collision with a metal were 1.6 decades off, too high in 12, which passes (rev-vdW-DF2 was 1.0 decades off, too high in 10, and passes). The 43 full layers' densities were 27% off, which misses. On metals the outcome was right for 42 of 43 molecules that react on heating, and 18 of 27 that leave whole, which misses. Another 5 of its slowest cases hadn't ended. No rate was checked for a precursor of Mo, Ru or Hf, on a native oxide, or for any precursor on a layer. The SiO₂ slab isn't in its lowest form. The values here count from the slab as it was prepared, unless they say otherwise.", "definitions": "Energies are electronic ones, in eV, with no zero-point term. A binding energy, a top and a reaction energy count from the surface and the molecule apart, and are negative where they lie lower. A reaction's top is its highest saddle, or what stands in for one, and its products may lie higher still. Its barrier is that top above the whole molecule's bound state, as it's given. No barrier was searched between that state and the gas or a path's start, so the desorption barrier is taken as the binding's size. A reaction's values are those of the site where its path was followed, and its product may lie lower at another. A table of the fastest reaction's rates takes each method's own fastest at each temperature. But on a layer each reaction's way in from the gas was followed too, and gives the top where it's the harder step. A layer's loss counts from the intact layer, with any co-reactant apart. It's that of one of the better-held molecules, so a weaker one may go sooner, and the last ones later. A method that has no value for it is given r²SCAN+rVV10's in the fates. Those and the uptakes are a freshly dosed layer's, before any co-reactant. A star marks what is bound to the surface, and ·H a molecule or ligand that has taken up a hydrogen.", "rates": {"about": "Rates are by transition-state theory, from each named method's energies on r²SCAN+rVV10's structures, with a value for each temperature. The spread is the range of the methods' logarithms. rev-vdW-DF2 and optB88-vdW are close kin, so their agreement shows little. Gases are ideal, with their translation, rigid rotation, symmetry number and spin. Calculated vibrations are r²SCAN+rVV10's harmonic ones, of the whole molecule and of the surface's light atoms that it engages. A small imaginary one counts as real, and any under 50 cm⁻¹ is raised to that. Estimated vibrations come from a rule of ours, which turns a gas's rigid motions into soft vibrations and is fitted to calculated ones, so their prefactors are only typical ones. On 919 calculated states, most of them outside that fit, it misses the free energy's thermal part by 12% on average (about 13-fold in a rate at 280 °C), and by far more with bulky ligands, so it's shifted to match a like calculated state where there is one. For a bulky precursor that is bonded or reacting on an insulator's layer, that shift instead comes from fits of ours to how tightly its structure is held, made on about 4,000 calculated states. With each face left out in turn, they miss those states' thermal part by 5% on average (about threefold in a rate at 250 °C). They're less sure in the most crowded states, and at a top that is no saddle. On a conductor's layer the same fits are used, and are less sure, since they were made on insulators. They're corrected there by half of their mean miss on the clean face, for that precursor or else for others. Every site is taken to cover 0.2 nm², to match the calculated one, to ignore its neighbours and to trap each molecule that strikes it while it's empty. Desorption follows from that by detailed balance. “At once” marks a constant over kT/h, about 10¹³ s⁻¹, where this theory fails and no spread is given. A reaction's rate is how fast an unreacted site is converted for good, if that were its only reaction. A product can fall back until its by-product leaves, or until a further step uses it up, which is assumed to take a second. Only the time that a site spends unreacted is counted, so a rate can exceed that step's. A reaction with no barrier, whose product lies below the bound molecule, is taken straight from the gas, with no wait as that molecule, so its rate is an upper limit. A layer's group that leaves as a molecule counts as lost only once it's in the gas. An H atom that splits off an arriving molecule on a metal is assumed not to return. The rate includes the wait for a molecule, so it can't exceed the collisions, and methods that all reach that limit may still differ on the barrier. Tunnelling, other conformers and a weakly bound molecule's free gliding are left out, so the spread isn't the whole error. These are single steps on an ideal face, and not rates of growth.", "celsius": [150, 250, 350], "pressures_Pa": {"precursor": 10, "inhibitor": 100, "co-reactant": 100}}, "surfaces": {"Cu(111)": {"is": "bare Cu(111)", "work_function_eV": {"r²SCAN+rVV10": 4.94}}, "SiO₂": {"is": "amorphous SiO₂ with 4.1 OH per nm²", "note": "This is one patch of 1.5 nm² of one glass, whose sites differ from each other and from other patches'. It has strained small rings, and hollows about 5 Å deep.", "slab's_band_edges_from_the_vacuum_eV": {"r²SCAN+rVV10": {"highest_filled": -8.15, "lowest_empty": -1.93}, "HSE06-D3(BJ)": {"highest_filled": -9.09, "lowest_empty": -1.75}}}}, "precursor_on_the_clean_surfaces": {"Cu(111)": {"cell": "1.48 nm², 108 atoms before the gas, 3×3 k-points and 510 eV", "whole_molecule": {"held_by": "3 bonds between its Hf and the face's Cu and 2 bonds between its N and the face's Cu", "shortest_distances_Å": {"its Hf to the face's Cu": 3.02, "its N to the face's Cu": 2.22}, "its_most_stretched_bond": "Hf–N, by 4%", "bader_charge_of_the_bound_molecule_e": 0.11, "binding_energy_eV": {"r²SCAN+rVV10": -1.93, "rev-vdW-DF2": -1.32, "optB88-vdW": -1.54, "spread": "0.61 eV (32%)"}, "vibrations": "calculated", "desorption": {"log10_prefactor_per_second_at_250_C": 21.7, "log10_rate_constant_per_second": {"r²SCAN+rVV10": [-0.3, 3.9, 6.7], "rev-vdW-DF2": [6.9, 9.7, 11.6], "optB88-vdW": [4.3, 7.7, 9.9], "spread": [7.2, 5.8, 4.9]}}}, "fastest_reaction_by_r²SCAN+rVV10_at_250_C": {"equation": "Hf(NEtMe)₄ → C₁₂H₃₁HfN₄* + H*, by C–H scission", "doubts": ["Some of these results are doubtful; see the notes after them."], "sort": "scission of one of its C–H bonds", "lengths_at_its_top_Å": {"C–H, parting": 1.64}, "bader_charge_of_the_gas's_atoms_at_its_end_e": 0.3, "reaction_energy_eV": {"r²SCAN+rVV10": -1.64, "rev-vdW-DF2": -1.05, "optB88-vdW": -1.23, "spread": "0.59 eV (36%)"}, "vibrations": "calculated and estimated", "log10_prefactor_per_second_at_250_C": 13.6, "notes_on_the_results": {"doubts": ["By r²SCAN+rVV10 at 250 °C its H could return within a second, so its rate holds only if that H is carried off."]}}, "other_reactions": [{"equation": "Hf(NEtMe)₄ → Hf(NEtMe)₃* + NEtMe*", "doubts": ["Some of these results are doubtful; see the notes after them."], "r²SCAN+rVV10": {"reaction_energy_eV": -2.09}, "notes_on_the_results": {"doubts": ["At 250 °C its product mostly falls back.", "Its reaction energy is that of a lower form of the product, to which no way was calculated."]}}]}, "SiO₂": {"cell": "1.45 nm², 101 atoms before the gas, 1×1 k-points and 540 eV", "whole_molecule": {"held_by": "1 bond between its N and the face's Si, 1 bond between its Hf and the face's O and 1 hydrogen bond between its N and the face's H", "shortest_distances_Å": {"its N to the face's Si": 1.88, "its Hf to the face's O": 2.26, "its N to the face's H": 1.71}, "its_most_stretched_bond": "Hf–N, by 10%", "bader_charge_of_the_bound_molecule_e": 0.15, "binding_energy_eV": {"r²SCAN+rVV10": -1.71, "rev-vdW-DF2": -1.52, "optB88-vdW": -1.96, "HSE06-D3(BJ)": -1.72, "ωB97M-V": -1.78, "spread": "0.44 eV (26%)"}, "vibrations": "calculated", "desorption": {"log10_prefactor_per_second_at_250_C": 22.7, "log10_rate_constant_per_second": {"r²SCAN+rVV10": [4.2, 7.7, 10.1], "rev-vdW-DF2": [6.4, 9.5, 11.6], "optB88-vdW": [1.2, 5.3, 8.1], "HSE06-D3(BJ)": [4.0, 7.6, 10.0], "ωB97M-V": [3.2, 7.0, 9.5], "spread": [5.2, 4.2, 3.5]}}}, "fastest_reaction_by_r²SCAN+rVV10_at_250_C": {"equation": "O–H* + Hf(NEtMe)₄ → O–Hf(NEtMe)₃* + HNEtMe, with further changes of bonds", "doubts": ["Some of these results are doubtful; see the notes after them."], "sort": "exchange of its NEtMe with the face's O–H", "reaction_energy_with_the_by_product_in_the_gas_eV": {"r²SCAN+rVV10": -2.05, "rev-vdW-DF2": -2.0, "optB88-vdW": -2.23, "HSE06-D3(BJ)": -2.17, "ωB97M-V": -2.01, "spread": "0.23 eV (11%)"}, "desorption_barrier_of_the_by_product_eV": {"r²SCAN+rVV10": 1.4, "rev-vdW-DF2": 1.27, "optB88-vdW": 1.49, "HSE06-D3(BJ)": 1.35, "ωB97M-V": 1.51, "spread": "0.24 eV (17%)"}, "vibrations": "calculated", "notes_on_the_results": {"doubts": ["No barrier was found on the path to its product, so its rate is an upper limit.", "Bonds other than its own changed too, and the energies include that."]}}}}, "inhibitor_on_the_clean_surfaces": {"Cu(111)": {"cell": "0.88 nm², 64 atoms before the gas, 4×4 k-points and 510 eV", "whole_molecule": {"held_by": "1 bond between its N and the face's Cu", "shortest_distances_Å": {"its N to the face's Cu": 2.21}, "bader_charge_of_the_bound_molecule_e": 0.06, "binding_energy_eV": {"r²SCAN+rVV10": -1.18, "rev-vdW-DF2": -0.86, "optB88-vdW": -0.96, "spread": "0.32 eV (27%)"}, "vibrations": "calculated", "desorption": {"log10_prefactor_per_second_at_250_C": 17.2, "log10_rate_constant_per_second": {"r²SCAN+rVV10": [4.3, 6.8, 8.4], "rev-vdW-DF2": [8.1, 9.8, 11.0], "optB88-vdW": [6.9, 8.9, 10.2], "spread": [3.8, 3.0, 2.6]}}}, "fastest_reaction_by_r²SCAN+rVV10_at_250_C": {"equation": "aniline → NHPh* + H*, by N–H scission", "doubts": ["Some of these results are doubtful; see the notes after them."], "sort": "scission of its N–H bond", "lengths_at_its_top_Å": {"N–H, parting": 1.62}, "bader_charge_of_the_gas's_atoms_at_its_end_e": -0.78, "reaction_energy_eV": {"r²SCAN+rVV10": -0.78, "rev-vdW-DF2": -0.26, "optB88-vdW": -0.29, "spread": "0.52 eV (67%)"}, "vibrations": "calculated", "log10_prefactor_per_second_at_250_C": 12.5, "notes_on_the_results": {"doubts": ["By r²SCAN+rVV10 at 250 °C its H could return within a second, so its rate holds only if that H is carried off.", "Its reaction energy is that of a lower form of the product, to which no way was calculated."]}}, "other_reactions": [{"equation": "aniline → C₆H₆N* + H*, by C–H scission", "r²SCAN+rVV10": {"reaction_energy_eV": -0.48}}]}, "SiO₂": {"cell": "1.45 nm², 101 atoms before the gas, 1×1 k-points and 540 eV", "whole_molecule": {"held_by": "1 hydrogen bond between its N and the face's H", "shortest_distances_Å": {"its N to the face's H": 1.73}, "bader_charge_of_the_bound_molecule_e": 0.11, "binding_energy_eV": {"r²SCAN+rVV10": -1.13, "rev-vdW-DF2": -1.03, "optB88-vdW": -1.3, "HSE06-D3(BJ)": -1.16, "ωB97M-V": -1.17, "spread": "0.27 eV (24%)"}, "vibrations": "calculated", "desorption": {"log10_prefactor_per_second_at_250_C": 17.4, "log10_rate_constant_per_second": {"r²SCAN+rVV10": [5.1, 7.5, 9.0], "rev-vdW-DF2": [6.3, 8.5, 9.9], "optB88-vdW": [3.1, 5.8, 7.7], "HSE06-D3(BJ)": [4.7, 7.2, 8.8], "ωB97M-V": [4.7, 7.1, 8.7], "spread": [3.2, 2.7, 2.2]}}}, "fastest_reaction_by_r²SCAN+rVV10_at_250_C": {"equation": "OH* + aniline → NHPh* + H₂O", "doubts": ["Some of these results are doubtful; see the notes after them."], "sort": "condensation of its N–H with the face's O–H group", "lengths_at_its_top_Å": {"N–H, parting": 1.34, "O–H, parting": 1.34, "Si–N, forming": 1.85, "H–O, forming": 1.18}, "desorption_barrier_of_the_by_product_eV": {"r²SCAN+rVV10": 0.5, "rev-vdW-DF2": 0.38, "optB88-vdW": 0.46, "HSE06-D3(BJ)": 0.39, "ωB97M-V": 0.47, "spread": "0.12 eV (24%)"}, "vibrations": "calculated", "log10_prefactor_per_second_at_250_C": 11.8, "notes_on_the_results": {"doubts": ["An approximate top stands in for its transition state, so its rate is rough.", "Its top is a saddle that a separate search of ours found, and wasn't converged again here."]}}, "other_reactions": [{"equation": "aniline → NHPh* + H*, by N–H scission, opening one of the face's Si–O bonds", "r²SCAN+rVV10": {"reaction_energy_eV": -0.46}, "notes_on_the_results": {"doubts": ["At 250 °C its product mostly falls back."]}}]}}, "inhibitor_layers": {"Cu(111)": {"form": "a layer of C₆H₆N from aniline, held by N–Cu bonds (aniline → C₆H₆N* + ½ H₂)", "height_Å": 6.4, "bonds_to_the_face": {"N–Cu": {"for_each_molecule": 2.0, "mean_Å": 2.04}}, "share_of_the_face_hidden_from_above": 1.0, "widest_opening_from_above_Å": 0.1, "widest_opening_with_one_missing_Å": 1.8, "energy_of_adding_the_first_eV": {"r²SCAN+rVV10": -0.46, "rev-vdW-DF2": -0.1, "optB88-vdW": -0.18, "spread": "0.36 eV (78%)"}, "loss_by_H₂O": {"equation": "C₆H₆N* + H₂O → aniline + OH*", "doubts": ["Some of these results are doubtful; see the notes after them."], "reaction_energy_with_the_by_product_in_the_gas_eV": {"r²SCAN+rVV10": 0.24, "rev-vdW-DF2": 0.18, "optB88-vdW": 0.34, "spread": "0.16 eV (67%)"}, "the_same_with_the_product_settled_to_a_lower_form_which_the_rates_do_not_use_eV": {"r²SCAN+rVV10": 0.1, "rev-vdW-DF2": 0.03, "optB88-vdW": 0.17, "spread": "0.14 eV (140%)"}, "vibrations": "calculated", "log10_rate_per_molecule_per_second": {"r²SCAN+rVV10": [0.7, 0.9, 1.0], "rev-vdW-DF2": [-0.9, -0.4, 0.0], "optB88-vdW": [-0.5, 0.0, 0.3], "spread": [1.6, 1.3, 1.0]}, "notes_on_the_results": {"doubts": ["The layer is crowded, in that its weakest molecule gains 0.6 eV less than a lone one in r²SCAN+rVV10. Any one molecule's loss can relieve that, so a fast loss may only thin the layer."]}}, "notes_on_the_results": {"doubts": ["At 200 °C, with the inhibitor at 100 Pa and what it gives off at 0.1 Pa, this layer's free energy is about 1.2 eV a cell above that of the clean face, by r²SCAN+rVV10 and a lone molecule's thermal terms. So it would fill only with more of the inhibitor, or less of that gas."]}}, "SiO₂": {"form": "a layer of C₆H₆N from aniline, held by N–Si bonds, in place of some of the face's OH (aniline + OH* → C₆H₆N* + H₂O)", "molecules_in_the_cell": 5, "molecules_per_nm2": 3.4, "height_Å": 3.9, "bonds_to_the_face": {"N–Si": {"mean_Å": 1.7}}, "hydrogen_bonds": {"the face's O–H to its N": {"for_each_molecule": 0.2, "mean_Å": 1.78}, "its N–H to the face's O": {"for_each_molecule": 0.2, "mean_Å": 2.17}}, "share_of_the_face_hidden_from_above": 0.81, "widest_opening_from_above_Å": 3.2, "widest_opening_with_one_missing_Å": 4.3, "energy_of_adding_the_first_eV": {"r²SCAN+rVV10": 0.11, "rev-vdW-DF2": 0.12, "optB88-vdW": -0.07, "HSE06-D3(BJ)": -0.05, "ωB97M-V": 0.0, "spread": "0.19 eV (173%)"}, "notes_on_the_results": {"doubts": ["By r²SCAN+rVV10 this form wouldn't be taken up in 100 s at 100 Pa and then stay for a second, between 100 and 300 °C, so the layer may not form.", "At 200 °C, with the inhibitor at 100 Pa and what it gives off at 0.1 Pa, this layer's free energy is about 0.4 eV a cell above that of a layer of 1 molecule, by r²SCAN+rVV10 and a lone molecule's thermal terms. So it would fill only with more of the inhibitor, or less of that gas."]}}}, "precursor_on_a_full_layer": {"SiO₂": "It wasn't calculated, since this layer isn't shown to stay at any of these temperatures, by any of the methods."}, "precursor_on_a_layer_with_one_molecule_missing": {"Cu(111)": {"note": "These take the layer as given, though r²SCAN+rVV10 doesn't show it to stay at 350 °C.", "cell": "1.48 nm², with 199 atoms in the slab and its layer, 2×2 k-points and a cutoff of 510 eV", "not_searched": ["The products of scission of its Hf–NEtMe bond didn't keep their bonds as DFT relaxed them."], "whole_molecule": {"held_by": "no bond or hydrogen bond, going by distances", "shortest_distances_Å": {"its Hf to an inhibitor's H": 3.12}, "height_of_its_Hf_above_the_undisturbed_layer's_highest_heavy_atom_Å": 3.8, "bader_charge_of_the_bound_molecule_e": 0.01, "binding_energy_eV": {"r²SCAN+rVV10": -0.73, "rev-vdW-DF2": -0.66, "optB88-vdW": -1.0, "spread": "0.34 eV (47%)"}, "vibrations": "estimated", "desorption": {"log10_rate_constant_per_second": {"r²SCAN+rVV10": ["at once", "at once", "at once"], "rev-vdW-DF2": ["at once", "at once", "at once"], "optB88-vdW": [9.8, 11.9, "at once"]}}}, "fastest_reaction_by_r²SCAN+rVV10_at_250_C": {"equation": "Hf(NEtMe)₄ → C₁₂H₃₁HfN₄* + H*, by C–H scission", "doubts": ["Some of these results are doubtful; see the notes after them."], "sort": "scission of one of its C–H bonds", "lengths_at_its_top_Å": {"C–H, parting": 1.9}, "reaction_energy_eV": {"r²SCAN+rVV10": 1.27, "rev-vdW-DF2": 1.66, "optB88-vdW": 1.24, "spread": "0.42 eV (33%)"}, "vibrations": "estimated", "log10_prefactor_per_second_at_250_C": 10.8, "notes_on_the_results": {"doubts": ["By r²SCAN+rVV10 at 250 °C its H could return within a second, so its rate holds only if that H is carried off."]}}}, "SiO₂": "It wasn't calculated, since this layer isn't shown to stay at any of these temperatures, by any of the methods."}, "run_times": {"about": "Measured hours of all the calculations that this pair draws on, most of which other records share. A card is a GPU.", "programs": ["dft", "dft", "PET-MAD-S 1.6.0", "dft-python", "simple-dftd3 1.7"], "r²SCAN+rVV10": {"core_hours": 1877.43}, "rev-vdW-DF2": {"core_hours": 192.04}, "optB88-vdW": {"core_hours": 203.46}, "HSE06-D3(BJ)": {"core_hours": 3.68, "card_hours": 0.11}, "ωB97M-V": {"core_hours": 11.86, "card_hours": 0.2}, "searches, and other runs": {"core_hours": 916.46, "card_hours": 0.23}}}